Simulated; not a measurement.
{"formula": "BaPd(SO4)2", "space_group": "C2/m", "property": "point defect", "of": {"defect": "interstitial H"}, "method": {"name": "HSE06 supercell at one k-point, with the atoms held where r²SCAN left them after a search in PBEsol, and corrected for its size", "program": "VASP 6.6.1, with our DFT code for the band gap and the permittivities, and pydefect 0.10.1 for the correction"}, "notes": ["Charges from +1 to −1 were calculated, in a supercell of 48 atoms whose images lie 9.6 Å apart. There, at one mean-value k-point, away from Γ, VASP relaxed twelve defect structures with PBEsol, and then, with r²SCAN, the best at each charge that the defect held. A relaxation stops, often at its first step in the second functional, once it is predicted to gain under 4 meV more in the first or 8 meV in the second, and that gain is counted. One that runs out of steps may have up to 50 meV left. The size correction (after Kumagai and Oba) uses a static permittivity of 4.9 to 8.3 by axis.", "Only its likeliest places were calculated, so a lower one may have been missed. Only the nearest neighbours are listed, so longer bonds may be left out.", "In such a compound of Pd, HSE06's gap may be too wide as well as too narrow, and the levels' depths err with it.", "The remaining notes are on the crystal's structure and ground state.", "In our tests on compounds of Rh, Ir, Pd, Pt or Au with oxygen or a halogen, the gap in r²SCAN was typically 30 to 50% narrower than HSE06's, which may itself be too wide."], "caution": "Some of these results are doubtful; see the notes after them.", "structure": {"cell": {"a": 10.408, "b": 5.069, "c": 8.14, "beta": 118.7}, "sites": [["Ba", "2a", 0, 0, 0], ["Pd", "2c", 0, 0, 0.5], ["S", "4i", 0.406, 0, 0.232], ["O", "4i", 0.285, 0, 0.2724], ["O", "4i", 0.3637, 0, 0.0317], ["O", "8j", 0.0027, 0.2606, 0.314]], "relaxed_in": "r²SCAN", "starting_structure": "a calculated one from the Alexandria database"}, "values": {"host_band_gap_eV": 3.33, "stable_charges": [1, 0], "transition_levels": [{"charges": "+1/0", "above_valence_band_eV": 1.93, "below_conduction_band_eV": 1.39}]}, "ground_state": {"method": "r²SCAN", "program": "our DFT code", "energy_above_hull_meV_per_atom": 25, "magnetic_order": "none"}, "notes_on_the_results": {"notes": ["VASP then ran HSE06 on three of the defect's structures and on the perfect cell, with the atoms held. Those are the states that were stable in r²SCAN or might become so, and the hybrid hasn't tested any other charge. The valence-band top is the perfect cell's highest level, moved by r²SCAN's step from its k-point to the true top, and the gap of 3.3 eV is HSE06's by our DFT code.", "As the Fermi level rises through the gap, the defect's charge goes from +1 to 0. (+1/0) lies 1.93 eV above the valence-band top and 1.39 eV below the conduction-band bottom. No negative state was found to be stable in the gap (though the crossing (0/−1) lies only 0.13 eV inside the conduction band).", "Counting from the valence-band top, the study from r²SCAN's energies, in the same gap, has (+1/0) at 2.02 eV; (0/−1) at 3.17 eV.", "At a charge of +1, it has 1 O at 1.03 Å. At a charge of 0, with one unpaired electron and 85% of the atoms' spin on one Pd, it has 1 O at 1.03 Å.", "At a charge of +1 and −1 at least one starting structure didn't settle, or rearranged the whole cell, and is left out."], "on_the_method": {"known_error": "This sort of defect wasn't checked systematically, but donors' levels deeper than 0.1 eV were 0.3 eV from measured ones on average, and anion vacancies' 0.5 eV."}}, "run_times": {"this_property": ["Our DFT code, r²SCAN single point (12 atoms, 60 k-points): 12 s on 4 vCPUs (Intel Xeon).", "Our DFT code, HSE06 single point with band energies (12 atoms, 60 k-points, bands at 2 k-points): 52 s on 16 vCPUs (Intel Xeon).", "Our DFT code, r²SCAN single point with band energies (12 atoms, 100 k-points, bands at 4 k-points): 12 s on 4 vCPUs (Intel Xeon).", "Our DFT code, r²SCAN DFPT Γ-point phonons, permittivity and Born charges with their ground state (12 atoms, 100 k-points, further k-points of its own for the field's response): 56 s on 16 vCPUs (Intel Xeon).", "pydefect, finite-size charge corrections, 14 runs: 2 to 3 s each on 4 vCPUs (AMD EPYC), summing to 38 s.", "Its runs, timed or not, include those on the perfect crystal, and the semilocal search for the defect's structures."]}}